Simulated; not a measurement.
{"formula": "Ag4PuF10", "space_group": "I4/m", "property": "relaxed structure and formation energy", "method": {"name": "r²SCAN", "program": "dft", "known_error": "On compounds of Pa to Cm in our tests, with or without rVV10, it missed over 50 measured formation enthalpies by 0.07 to 0.08 eV per atom and 147 volumes by 2.2% on average."}, "notes": ["A learned potential took the relaxation's first steps, and DFT finished it. No distortion of lower symmetry was looked for, except any that an order of spins or orbitals brings, so the crystal may be unstable against one.", "The values with spin–orbit coupling rest on a further run, with no atom moved and the spins started along c. All the others leave it out. With Pa to Cm we haven't tested the coupling's effect on the formation energy against measurement, and it can differ much between functionals and between programs.", "The hull is built from a list of measured and predicted phases of these elements, in the same method. Most of those were relaxed by a learned potential and then loosely by DFT, which in a few left the potential's cell as it was.", "In our tests the cohesive energies of 22 transition metals missed by 0.4 eV per atom on average, and a compound carries its elements' errors in proportion.", "In our tests the cohesive energies of Th to Cm missed by up to 1 eV per atom.", "The density takes Pu's mass number as 244.", "The states at the Fermi level are averaged over about 0.1 eV.", "A label such as F1 counts that element's sites, in the structure's order.", "The formation energy is relative to fcc Ag, distorted δ-Pu (not its usual form, antiferromagnetic in r²SCAN, unlike the real metal) and F₂ molecules.", "Our list of phases has no other structure of this formula, so none was compared.", "A partly filled 5f shell has several states in r²SCAN, and a calculation can end in one that is up to 0.1 eV per atom above the lowest, with another gap and another ranking of the magnetic orders.", "The moments on plutonium are the spins alone, without the orbital moment, which opposes the spin and is usually as large or larger. The real moments on plutonium, and their order, may be quite different, or they may vanish.", "Plutonium has no stable isotope, so this crystal is radioactive.", "Without a U, r²SCAN can turn an insulating oxide or halide with moments into a metal.", "r²SCAN can give a metal moments that are too large, or that the real one lacks, and can choose the wrong order."], "caution": "Some of these results are doubtful; see the notes after them.", "structure": {"cell": {"a": 8.743, "c": 5.518}, "sites": [["Ag", "8h", 0.1934, 0.4115, 0], ["Pu", "2a", 0, 0, 0], ["F", "4d", 0, 0.5, 0.25], ["F", "16i", 0.1173, 0.171, 0.2401]], "relaxed_in": "r²SCAN", "before_relaxation": {"source": "a calculated one from the Alexandria database", "space_group": "I4/m", "cell": {"a": 8.953, "c": 5.639}, "sites": [["Ag", "8h", 0.1914, 0.4123, 0], ["Pu", "2a", 0, 0, 0], ["F", "4d", 0, 0.5, 0.25], ["F", "16i", 0.1204, 0.1614, 0.2304]]}}, "values": {"formation_energy_eV_per_atom": -2.137, "energy_above_hull_meV_per_atom": 21, "cohesive_energy_eV_per_atom": 3.7, "band_gap_eV": 0.0, "states_at_fermi_level_per_eV_per_atom": 0.49, "unenhanced_sommerfeld_coefficient_mJ_per_K2_per_mol_of_atoms": 1.15, "density_g_per_cm3": 6.81, "volume_Å3_per_atom": 14.06, "magnetic_order": "ferrimagnetic", "kind_of_order_is_decided_in_this_method": false, "net_moment_μB_per_formula_unit": 2.0, "formation_energy_with_spin_orbit_eV_per_atom": -2.137, "band_gap_with_spin_orbit_eV": 0.0, "states_at_fermi_level_with_spin_orbit_per_eV_per_atom": 0.66, "dimensions_of_bonding": 3, "is_polar": false, "nearest_neighbours_Å": {"Pu–F": 2.25, "Ag–F": 2.31}, "neighbours": {"Ag": "8 F at 2.31 to 2.59 Å [AgF₈ cube]", "Pu": "8 F at 2.25 Å [PuF₈ cube]", "F1": "4 Ag at 2.32 Å", "F2": "1 Pu at 2.25 Å and 3 Ag (1 at 2.31, 1 at 2.57 and 1 at 2.59 Å)"}, "shortest_distances_of_other_pairs_Å": {"Ag–Ag": 3.72, "Ag–Pu": 3.92}, "lowest_mixture_of_other_formulas": [{"formula": "Ag2PuF6", "space_group": "P-62m", "share_of_atoms": 0.6, "formation_energy_eV_per_atom": -2.712, "structure_is_from": "our own calculations"}, {"formula": "AgF2", "space_group": "Pbca", "share_of_atoms": 0.4, "formation_energy_eV_per_atom": -1.328, "structure_is_from": "the Materials Project"}], "energy_above_that_mixture_meV_per_atom": 21}, "notes_on_the_results": {"notes": ["Through its 8 F, Ag shares edges with 9 Ag and 3 Pu. Through its 8 F, Pu shares edges with 12 Ag.", "The magnetic order is undecided, since the lowest states are too close to rank with confidence.", "Its Fermi level lies about 0.2 eV below a gap of about 1.0 eV, with 2 holes between them for every 15 atoms. r²SCAN puts the filled 5f levels of plutonium too high and the empty ones too low, which can close a gap, and then makes its magnetic order unreliable.", "Spin–orbit coupling's change in the states at the Fermi level is so large that it may come from a sharp peak in the density of states, and is then unreliable."]}, "run_times": {"relaxation_and_ground_state": ["The learned potential PET-OMat, first guess at the structure, which DFT may not use (15 atoms): 7 s on 4 vCPUs (AMD EPYC).", "r²SCAN single point, 2 runs (15 atoms, spin-polarised): 43 s (45 k-points) and 70 s (96 k-points, light settings) on 4 vCPUs (Intel Xeon).", "r²SCAN single point, 18 runs (spin-polarised): from 19 s (15 atoms, 160 k-points, light settings) to 8.4 min (30 atoms, 192 k-points) on 16 vCPUs (Intel Xeon), summing to 38 min.", "r²SCAN relaxation, 4 runs (spin-polarised): from 2.7 min (15 atoms, 180 k-points, 10 steps) to 36 min (60 atoms, 96 k-points, 6 steps) on 16 vCPUs (Intel Xeon), summing to 66 min.", "r²SCAN single point with band energies, 2 runs (15 atoms, 384 k-points, spin-polarised): 54 s (bands at 26 k-points) and 56 s (bands at 191 k-points) on 16 vCPUs (Intel Xeon).", "r²SCAN single point with density of states (15 atoms, 6×6×6 k-mesh, 12×12×12 k-mesh for the density of states, spin-polarised): 76 s on 16 vCPUs (Intel Xeon).", "r²SCAN+SOC single point with density of states (15 atoms, 6×6×6 k-mesh, 12×12×12 k-mesh for the density of states): 9.3 min on 16 vCPUs (Intel Xeon).", "Together these used 31 vCPU-hours."]}}